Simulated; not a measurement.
{"formula": "Na2SrMg(PO4)2", "space_group": "P2_1/c", "property": "effective masses", "method": {"name": "r²SCAN without spin–orbit coupling or phonons, as the bare bands' conductivity masses, averaged over each edge's carriers at 300 K", "program": "The DFT code and BoltzTraP2 26.3.1", "known_error": "We have no test on bands as narrow as its holes', whose masses depend strongly on the functional, and whose real carriers often hop as small polarons, while in our tests the electrons' masses of 12 semiconductors were 8% off HSE06's."}, "notes": ["A carrier's mass is the harmonic mean over directions.", "The distance to the next band is the least at one k-point, among the states within 0.1 eV of the edge.", "A density-of-states mass gives the effective density of states at 300 K, and can lie under the conductivity mass where a band isn't parabolic.", "The remaining notes are on the crystal's structure and ground state.", "The gap in r²SCAN is typically 20 to 30% too narrow, by our tests."], "values": {"electron_mass_mₑ": 0.48, "electron_masses_by_direction_mₑ": {"at 5° from the normal to the bc plane": 0.46, "across that direction": 0.49}, "electron_density_of_states_mass_mₑ": 0.47, "effective_density_of_conduction_states_at_300_K_per_cm3": 8.2e+18, "conduction_bottom_at": "Γ", "distance_to_the_next_conduction_band_eV": 0.84, "hole_mass_mₑ": 11, "hole_masses_by_direction_mₑ": {"at 8° from [101]": 8.9, "along b": 11, "at 13° from [10−1]": 12}, "hole_density_of_states_mass_mₑ": 7.6, "effective_density_of_valence_states_at_300_K_per_cm3": 5.3e+20, "valence_top_at": "Γ", "distance_to_the_next_valence_band_eV": 0.0}, "structure": {"cell": {"a": 13.449, "b": 5.253, "c": 9.163, "beta": 90}, "sites": [["Na", "4e", 0.0884, 0.0115, 0.6546], ["Na", "4e", 0.4117, 0.514, 0.8231], ["Sr", "4e", 0.2503, 0.0413, 0.9684], ["Mg", "2a", 0, 0, 0], ["Mg", "2b", 0.5, 0, 0], ["P", "4e", 0.133, 0.522, 0.8223], ["P", "4e", 0.3673, 0.5101, 0.1557], ["O", "4e", 0.0805, 0.2008, 0.4023], ["O", "4e", 0.0879, 0.7268, 0.3791], ["O", "4e", 0.111, 0.503, 0.6572], ["O", "4e", 0.244, 0.5163, 0.8541], ["O", "4e", 0.2569, 0.0379, 0.6795], ["O", "4e", 0.3877, 0.7276, 0.5855], ["O", "4e", 0.4119, 0.1985, 0.5565], ["O", "4e", 0.4216, 0.5026, 0.305]], "relaxed_in": "r²SCAN", "starting_structure": "a calculated one from the Materials Project"}, "ground_state": {"method": "r²SCAN", "program": "dft", "energy_above_hull_meV_per_atom": 0, "magnetic_order": "none"}, "run_times": {"this_property": ["r²SCAN single point with band energies, 6 runs (56 atoms, 16 k-points): from 16 s (bands at 33 k-points) to 2.4 min (bands at 320 k-points) on 16 vCPUs, summing to 7.4 min.", "BoltzTraP2, band interpolation and Boltzmann transport (56 atoms, 17 bands, 513 irreducible k-points): 24 s on 4 vCPUs (AMD EPYC).", "Together these used 2.0 vCPU-hours."]}}